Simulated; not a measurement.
{"formula": "CuInO2", "space_group": "P6_3/mmc", "property": "point defect", "of": {"defect": "Cr on Cu's site"}, "method": {"name": "HSE06 supercell at one k-point, with the atoms held where r²SCAN left them after a search in PBEsol, and corrected for its size", "program": "VASP 6.6.1, with our DFT code for the band gap and the permittivities, and pydefect 0.10.1 for the correction", "known_error": "Twelve levels of V to Ni in five semiconductors, none an oxide or halide, lay 0.2 eV too near the valence band on average and up to 0.75."}, "notes": ["Charges from +3 to −1 were calculated, in a supercell of 72 atoms whose images lie 9.9 Å apart. There, at one mean-value k-point, away from Γ, VASP relaxed 26 defect structures with PBEsol, and then, with r²SCAN, the best at each charge that the defect held. A relaxation stops, often at its first step in the second functional, once it is predicted to gain under 4 meV more in the first or 8 meV in the second, and that gain is counted. One that runs out of steps may have up to 50 meV left. The size correction (after Kumagai and Oba) uses a static permittivity of 6.7 to 9.0 by axis.", "VASP then ran HSE06 on four of the defect's structures and on the perfect cell, with the atoms held. Those are the states that were stable in r²SCAN or might become so, with any other spin that lay lowest in PBEsol but that neither of the two could hold, and the hybrid hasn't tested any other charge. The valence-band top is the perfect cell's highest level, moved by r²SCAN's step from its k-point to the true top, and the gap of 1.7 eV is HSE06's by our DFT code.", "Only the nearest neighbours are listed, so longer bonds may be left out.", "The remaining notes are on the crystal's structure and ground state.", "r²SCAN binds monovalent Cu in oxides too weakly against divalent Cu and the metal, by about 0.1 eV for each Cu atom in our test against measurement. So it makes Cu₂O unstable against CuO and Cu, though the real one is stable.", "r²SCAN puts Cu's and Ag's filled d levels too high, so such a compound's gap is typically 0.8 to 1.5 eV too narrow, and can close."], "caution": "Some of these results are doubtful; see the notes after them.", "structure": {"cell": {"a": 3.307, "c": 11.545}, "sites": [["Cu", "2c", "1/3", "2/3", 0.25], ["In", "2a", 0, 0, 0], ["O", "4f", "1/3", "2/3", 0.0916]], "relaxed_in": "r²SCAN", "starting_structure": "a calculated one from the Open Quantum Materials Database"}, "values": {"host_band_gap_eV": 1.68, "stable_charges": [1, 0], "transition_levels": [{"charges": "+1/0", "above_valence_band_eV": 1.07, "below_conduction_band_eV": 0.61}]}, "ground_state": {"method": "r²SCAN", "program": "our DFT code", "energy_above_hull_meV_per_atom": 21, "magnetic_order": "none"}, "notes_on_the_results": {"notes": ["As the Fermi level rises through the gap, the defect's charge goes from +1 to 0. (+1/0) lies 1.07 eV above the valence-band top and 0.61 eV below the conduction-band bottom. No negative state was found to be stable in the gap.", "Counting from the valence-band top, the study from r²SCAN's energies, in the same gap, has (+1/0) at 1.20 eV.", "At a charge of +1, with four unpaired electrons and 95% of the atoms' spin on one Cr, it has 2 O at 1.92 Å, where Cu had 2 O at 1.83 Å. At a charge of 0, with five unpaired electrons and 88% of the atoms' spin on one Cr, it has 2 O at 1.94 Å, where Cu had 2 O at 1.83 Å.", "In HSE06 some of the charge is in a band at a charge of −1, so that state is left out.", "At a charge of +1 at least one starting structure didn't settle, or rearranged the whole cell, and is left out. Where Cr has a partly filled d or f shell, its levels are less sure, since its structures and spins come from semilocal functionals, and a hybrid too can misplace such a shell.", "These further numbers aren't settled. A state at a charge of +3 isn't counted, since a carrier is held only weakly or loosely, and a distortion that wasn't calculated might trap it. If it is counted, then by HSE06's own states, at +3, +1, 0 and −1, the uncounted state at a charge of +3 misses being stable by 0.50 eV. The energy of so spread a hole depends on the cell. At its one k-point, the perfect crystal's highest filled level lies 0.03 eV below the valence-band top, and the hole gains up to 0.13 eV by exchange with itself."]}, "run_times": {"this_property": ["Our DFT code, r²SCAN single point (8 atoms, 98 k-points): 5 s on 4 vCPUs (AMD EPYC).", "Our DFT code, HSE06 single point with band energies (8 atoms, 192 k-points, bands at 2 k-points): 37 s on 16 vCPUs (AMD EPYC).", "Our DFT code, r²SCAN single point with band energies (8 atoms, 243 k-points, bands at 4 k-points): 5 s on 4 vCPUs (AMD EPYC).", "Our DFT code, r²SCAN DFPT Γ-point phonons, permittivity and Born charges with their ground state (8 atoms, 300 k-points, further k-points of its own for the field's response): 36 s on 16 vCPUs (AMD EPYC).", "pydefect, finite-size charge corrections, 27 runs: 2 to 3 s each on 4 vCPUs, summing to 60 s.", "Its runs, timed or not, include those on the perfect crystal, and the semilocal search for the defect's structures."]}}